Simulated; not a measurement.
{"formula": "W2MoMn5B2", "space_group": "P4/mbm", "property": "electric field gradients and quadrupole couplings", "method": {"name": "r²SCAN", "program": "dft", "known_error": "In our tests on 74 crystals, none a known magnet or with a U, 83 quadrupole couplings lay typically 10% from the measured ones, but small ones can be far off, and in four salts with nearly degenerate d orbitals Fe's Mössbauer splittings were mostly 1.6 to 3 times too large."}, "notes": ["The gradients are for atoms at rest. Vzz is the tensor's principal value of largest size. A coupling is the size of eQVzz/h, for the isotope's tabulated quadrupole moment Q (Stone, IAEA, INDC(NDS)-0833, 2021). A site's number counts its element's sites in the structure's order.", "Spin–orbit coupling is left out, which can move the gradients at and beside W. In our tests it moved some heavy elements' by next to nothing, and Bi's in Bi₂Se₃ by over half.", "We haven't compared a gradient at W with measurement, so the known error doesn't cover it.", "The remaining notes are on the crystal's structure and ground state.", "r²SCAN can give a metal moments that are too large, or that the real one lacks, and can choose the wrong order."], "caution": "The crystal's structure or ground state is in some doubt; see the notes after the results.", "values": {"sites": {"W": {"Vzz_1e21_V_per_m2": 7.19, "asymmetry": 0.33}, "Mo": {"Vzz_1e21_V_per_m2": -6.51, "asymmetry": 0.05, "isotope": "95Mo", "quadrupole_coupling_size_MHz": 3.46, "highest_NQR_line_MHz": 1.04}, "Mn1": {"Vzz_1e21_V_per_m2": 2.92, "asymmetry": 0.56, "isotope": "55Mn", "quadrupole_coupling_size_MHz": 23.3, "highest_NQR_line_MHz": 6.64}, "Mn2": {"Vzz_1e21_V_per_m2": 3.22, "asymmetry": 0.52, "isotope": "55Mn", "quadrupole_coupling_size_MHz": 25.7, "highest_NQR_line_MHz": 7.36}, "B": {"Vzz_1e21_V_per_m2": -0.65, "asymmetry": 0.25, "Vzz_axis": "along c", "isotope": "11B", "quadrupole_coupling_size_MHz": 0.64, "highest_NQR_line_MHz": 0.323}}}, "structure": {"cell": {"a": 8.534, "c": 3.153}, "sites": [["W", "4g", 0.1723, 0.6723, 0], ["Mo", "2a", 0, 0, 0], ["Mn", "2c", 0, 0.5, 0.5], ["Mn", "8j", 0.0686, 0.2164, 0.5], ["B", "4g", 0.3823, 0.8823, 0]], "relaxed_in": "r²SCAN", "starting_structure": "a calculated one from the Alexandria database"}, "ground_state": {"method": "r²SCAN", "program": "dft", "energy_above_hull_meV_per_atom": 171, "magnetic_order": "antiferromagnetic", "kind_of_order_is_decided_in_this_method": false}, "notes_on_the_results": {"notes": ["By Löwdin's projections, B's p orbital along the axis of Vzz holds 1.01 electrons, and the two across it 0.96 each on average. These counts move charge from anions to cations, so they compare only between sites with like neighbours, and to about 0.03 electron. In our tests an imbalance of under 0.2 electron followed the gradient poorly.", "At W, Mo, Mn1 and Mn2, a coarser mesh of k-points may change the gradient by up to a quarter, or by 0.04 × 10²¹ V/m² where it is small.", "The gradients are those of the magnetic state, whose order, uneven filling of the orbitals or slight distortion can give a site a gradient or an asymmetry that the structure's symmetry forbids. Where it makes a site's atoms differ, the largest is given. Vzz runs from +2.61 to +3.22 at Mn2. An NQR line leaves out the hyperfine field of that order, which would split it.", "The remaining notes are on the crystal's structure and ground state.", "The magnetic order is undecided, since the lowest states are too close to rank with confidence."]}, "run_times": {"this_property": ["r²SCAN single point with electric field gradients, 2 runs (20 atoms, spin-polarised): 2.7 min (352 k-points) and 7.6 min (800 k-points) on 16 vCPUs (Intel Xeon).", "r²SCAN single point (20 atoms, 352 k-points, spin-polarised): 2.8 min on 16 vCPUs (Intel Xeon).", "Together these used 3.5 vCPU-hours."]}}